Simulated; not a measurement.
{"material": "amorphous Hf₀.₇Sc₀.₃O₁.₈₅ on 4H-SiC", "family": "amorphous insulators on GaN and silicon carbide", "design": {"channel": "4H-SiC", "host": "Hf", "guest": "Sc", "share": 0.3, "nitrogen": 0}, "what": "one periodic stack of amorphous Hf₀.₇Sc₀.₃O₁.₈₅ and 4H-SiC(0001), with two interfaces", "formula": "Hf23Sc10C120H24O73Si120", "method": "Quenched from the melt with the learned potential PET-MAD, and partly relaxed in r²SCAN with the channel's inner planes held. The barriers use this stack's line-up, HSE06 edges for the channel, and dielectric-dependent PBE0 edges for the vibrating glass. The channel is two mirrored halves, whose backs are capped with hydrogen and face each other across a gap.", "check_against_measurements": {"summary": "Barriers for holes were compared with 18 photoemission values from three groups, mostly of simple oxides on GaN. A change of insulator within one group's values was 0.63 eV off, against 1.03 eV for predicting no change, but among the metal oxides alone it was hardly better than predicting no change. Barriers for electrons failed the same check (1.6 eV off, no better than no change), and oxynitrides, the interface's own dipole and the other properties are unchecked.", "properties": {"barrier for holes": {"bar": "missed, with an error in a change of 0.63 eV, where 0.5 was allowed and predicting no change gives 1.03", "least_change_taken_as_resolved": "0.65 eV"}}, "failed": {"barrier for electrons": "an error in a change of 1.63 eV, against a bar of 0.50 and 1.60 for predicting no change"}}, "known_limit": "Against 12 measured cases on GaN and SiC, ten of this method's conduction edges were within about 0.8 eV, as often high as low. MgO's was about 3 eV too low, and that of an oxide of Al and Ti 1.5 eV too high. So a change in the barrier for electrons between insulators was no better than predicting none.", "caveats": ["By our own rule, a cell is partly crystallised if its cations' strongest Bragg peak is over half a perfect crystal's. Glassy ones have 0.15 to 0.4 of it, and some lie between.", "The hybrid's gaps of these glasses can miss those of real films by about 2 eV either way. Silica's is 9.9 eV against a measured 8.9 (Afanas'ev and Stesmans, 2000), and MgO's barriers on GaN are 2.3 eV for holes and 0.1 for electrons, against a measured 1.2 and 2.8 (Supardan and colleagues, 2019)."], "against_photoemission": "This very pair wasn't compared. In the check's HfO₂ on 4H-SiC, the insulator's conduction edge over the channel's valence edge is 0.23 eV above one group's measured value, and the barrier for holes is 0.57 eV above one group's measured value. This design may miss by another amount.", "quench_ps": 13.8, "partly_crystallised": false, "strongest_bragg_peak_of_the_cations": 0.319, "barriers_ev": {"electrons": 1.052, "holes": 2.016}, "r2scan_gap_at_one_k_point_ev": 2.734, "largest_force_left_ev_angstrom": 0.062, "structure_from_learned_potential": {"lattice_angstrom": [[9.228, 5.328, 0.0], [-9.228, 5.328, 0.0], [0.0, 0.0, 43.744]], "sites_fractional": [["Si", 0.9992, 0.4986, 0.6267], ["Si", 0.1627, 0.8296, 0.6262], ["Si", 0.9968, 0.998, 0.6256], ["Si", 0.1637, 0.3298, 0.6272], ["Si", 0.3322, 0.6652, 0.626], ["Si", 0.3287, 0.1622, 0.6276], ["Si", 0.498, 0.4964, 0.6278], ["Si", 0.6633, 0.8314, 0.6257], ["Si", 0.496, 0.9966, 0.6273], ["Si", 0.6638, 0.3307, 0.6278], ["Si", 0.8289, 0.6617, 0.6251], ["Si", 0.8305, 0.1643, 0.6262], ["C", 0.1649, 0.6648, 0.6123], ["C", 0.3294, 0.9971, 0.6126], ["C", 0.1644, 0.1642, 0.6123], ["C", 0.3314, 0.4971, 0.6129], ["C", 0.4975, 0.8316, 0.6118], ["C", 0.4968, 0.3295, 0.6134], ["C", 0.6627, 0.6636, 0.6122], ["C", 0.8312, 0.9983, 0.612], ["C", 0.6637, 0.1645, 0.6128], ["C", 0.8311, 0.4958, 0.6123], ["C", 0.9971, 0.8311, 0.6119], ["C", 0.9981, 0.3315, 0.6126], ["Si", 0.1664, 0.6664, 0.5689], ["Si", 0.3327, 0.9998, 0.5692], ["Si", 0.1666, 0.1664, 0.569], ["Si", 0.3331, 0.4994, 0.5693], ["Si", 0.4995, 0.8332, 0.5688], ["Si", 0.4994, 0.3326, 0.5696], ["Si", 0.6655, 0.6659, 0.5689], ["Si", 0.833, 0.9998, 0.5687], ["Si", 0.666, 0.1664, 0.5693], ["Si", 0.8328, 0.4987, 0.569], ["Si", 0.9998, 0.8333, 0.5687], ["Si", 0.9997, 0.3331, 0.5692], ["C", 0.1667, 0.5, 0.5546], ["C", 0.3333, 0.8333, 0.5546], ["C", 0.1667, 1.0, 0.5546], ["C", 0.3333, 0.3333, 0.5546], ["C", 0.5, 0.6667, 0.5546], ["C", 0.5, 0.1667, 0.5546], ["C", 0.6667, 0.5, 0.5546], ["C", 0.8333, 0.8333, 0.5546], ["C", 0.6667, 1.0, 0.5546], ["C", 0.8333, 0.3333, 0.5546], ["C", 0.0, 0.6667, 0.5546], ["C", 0.0, 0.1667, 0.5546], ["Si", 0.1667, 0.5, 0.5113], ["Si", 0.3333, 0.8333, 0.5113], ["Si", 0.1667, 1.0, 0.5113], ["Si", 0.3333, 0.3333, 0.5113], ["Si", 0.5, 0.6667, 0.5113], ["Si", 0.5, 0.1667, 0.5113], ["Si", 0.6667, 0.5, 0.5113], ["Si", 0.8333, 0.8333, 0.5113], ["Si", 0.6667, 1.0, 0.5113], ["Si", 0.8333, 0.3333, 0.5113], ["Si", 0.0, 0.6667, 0.5113], ["Si", 0.0, 0.1667, 0.5113], ["C", 0.1667, 0.6667, 0.4969], ["C", 0.3333, 0.0, 0.4969], ["C", 0.1667, 0.1667, 0.4969], ["C", 0.3333, 0.5, 0.4969], ["C", 0.5, 0.8333, 0.4969], ["C", 0.5, 0.3333, 0.4969], ["C", 0.6667, 0.6667, 0.4969], ["C", 0.8333, 0.0, 0.4969], ["C", 0.6667, 0.1667, 0.4969], ["C", 0.8333, 0.5, 0.4969], ["C", 0.0, 0.8333, 0.4969], ["C", 0.0, 0.3333, 0.4969], ["Si", 0.1667, 0.6667, 0.4538], ["Si", 0.3333, 0.0, 0.4538], ["Si", 0.1667, 0.1667, 0.4538], ["Si", 0.3333, 0.5, 0.4538], ["Si", 0.5, 0.8333, 0.4538], ["Si", 0.5, 0.3333, 0.4538], ["Si", 0.6667, 0.6667, 0.4538], ["Si", 0.8333, 0.0, 0.4538], ["Si", 0.6667, 0.1667, 0.4538], ["Si", 0.8333, 0.5, 0.4538], ["Si", 0.0, 0.8333, 0.4538], ["Si", 0.0, 0.3333, 0.4538], ["C", 1.0, 0.5, 0.4395], ["C", 0.1667, 0.8333, 0.4395], ["C", 0.0, 0.0, 0.4395], ["C", 0.1667, 0.3333, 0.4395], ["C", 0.3333, 0.6667, 0.4395], ["C", 0.3333, 0.1667, 0.4395], ["C", 0.5, 0.5, 0.4395], ["C", 0.6667, 0.8333, 0.4395], ["C", 0.5, 1.0, 0.4395], ["C", 0.6667, 0.3333, 0.4395], ["C", 0.8333, 0.6667, 0.4395], ["C", 0.8333, 0.1667, 0.4395], ["Si", 1.0, 0.5, 0.3962], ["Si", 0.1667, 0.8333, 0.3962], ["Si", 0.0, 0.0, 0.3962], ["Si", 0.1667, 0.3333, 0.3962], ["Si", 0.3333, 0.6667, 0.3962], ["Si", 0.3333, 0.1667, 0.3962], ["Si", 0.5, 0.5, 0.3962], ["Si", 0.6667, 0.8333, 0.3962], ["Si", 0.5, 1.0, 0.3962], ["Si", 0.6667, 0.3333, 0.3962], ["Si", 0.8333, 0.6667, 0.3962], ["Si", 0.8333, 0.1667, 0.3962], ["C", 0.1667, 0.6667, 0.3818], ["C", 0.3333, 0.0, 0.3818], ["C", 0.1667, 0.1667, 0.3818], ["C", 0.3333, 0.5, 0.3818], ["C", 0.5, 0.8333, 0.3818], ["C", 0.5, 0.3333, 0.3818], ["C", 0.6667, 0.6667, 0.3818], ["C", 0.8333, 0.0, 0.3818], ["C", 0.6667, 0.1667, 0.3818], ["C", 0.8333, 0.5, 0.3818], ["C", 0.0, 0.8333, 0.3818], ["C", 0.0, 0.3333, 0.3818], ["H", 0.1667, 0.6667, 0.3574], ["H", 0.3333, 0.0, 0.3574], ["H", 0.1667, 0.1667, 0.3574], ["H", 0.3333, 0.5, 0.3574], ["H", 0.5, 0.8333, 0.3574], ["H", 0.5, 0.3333, 0.3574], ["H", 0.6667, 0.6667, 0.3574], ["H", 0.8333, 0.0, 0.3574], ["H", 0.6667, 0.1667, 0.3574], ["H", 0.8333, 0.5, 0.3574], ["H", 0.0, 0.8333, 0.3574], ["H", 0.0, 0.3333, 0.3574], ["Si", 0.003, 0.5033, 0.9995], ["Si", 0.1687, 0.8357, 0.9988], ["Si", 0.0028, 0.007, 1.0], ["Si", 0.168, 0.3369, 0.9996], ["Si", 0.3377, 0.6751, 0.9989], ["Si", 0.3387, 0.1734, 0.9995], ["Si", 0.5023, 0.506, 0.9996], ["Si", 0.6704, 0.838, 0.0007], ["Si", 0.5022, 0.0069, 0.9989], ["Si", 0.6696, 0.3383, 0.9999], ["Si", 0.8379, 0.6695, 0.0002], ["Si", 0.8371, 0.1712, 0.9984], ["C", 0.17, 0.6708, 0.0138], ["C", 0.3346, 0.0036, 0.0134], ["C", 0.1706, 0.1714, 0.0139], ["C", 0.3351, 0.5058, 0.0134], ["C", 0.5035, 0.8397, 0.0137], ["C", 0.503, 0.3397, 0.0143], ["C", 0.6699, 0.6697, 0.014], ["C", 0.8356, 0.0041, 0.0145], ["C", 0.6691, 0.1702, 0.0135], ["C", 0.8364, 0.5036, 0.0143], ["C", 0.0033, 0.8379, 0.0136], ["C", 0.0026, 0.3369, 0.014], ["Si", 0.1674, 0.6673, 0.0572], ["Si", 0.3333, 0.0005, 0.0571], ["Si", 0.1673, 0.1674, 0.0573], ["Si", 0.3333, 0.501, 0.0571], ["Si", 0.5005, 0.8348, 0.0573], ["Si", 0.5004, 0.3345, 0.0574], ["Si", 0.6672, 0.6668, 0.0575], ["Si", 0.8336, 0.0009, 0.0575], ["Si", 0.667, 0.1669, 0.0571], ["Si", 0.8337, 0.5004, 0.0575], ["Si", 0.0007, 0.8341, 0.0572], ["Si", 0.0003, 0.3338, 0.0572], ["C", 0.1667, 0.5, 0.0718], ["C", 0.3333, 0.8333, 0.0718], ["C", 0.1667, 1.0, 0.0718], ["C", 0.3333, 0.3333, 0.0718], ["C", 0.5, 0.6667, 0.0718], ["C", 0.5, 0.1667, 0.0718], ["C", 0.6667, 0.5, 0.0718], ["C", 0.8333, 0.8333, 0.0718], ["C", 0.6667, 1.0, 0.0718], ["C", 0.8333, 0.3333, 0.0718], ["C", 0.0, 0.6667, 0.0718], ["C", 0.0, 0.1667, 0.0718], ["Si", 0.1667, 0.5, 0.1151], ["Si", 0.3333, 0.8333, 0.1151], ["Si", 0.1667, 1.0, 0.1151], ["Si", 0.3333, 0.3333, 0.1151], ["Si", 0.5, 0.6667, 0.1151], ["Si", 0.5, 0.1667, 0.1151], ["Si", 0.6667, 0.5, 0.1151], ["Si", 0.8333, 0.8333, 0.1151], ["Si", 0.6667, 1.0, 0.1151], ["Si", 0.8333, 0.3333, 0.1151], ["Si", 0.0, 0.6667, 0.1151], ["Si", 0.0, 0.1667, 0.1151], ["C", 0.1667, 0.6667, 0.1295], ["C", 0.3333, 0.0, 0.1295], ["C", 0.1667, 0.1667, 0.1295], ["C", 0.3333, 0.5, 0.1295], ["C", 0.5, 0.8333, 0.1295], ["C", 0.5, 0.3333, 0.1295], ["C", 0.6667, 0.6667, 0.1295], ["C", 0.8333, 0.0, 0.1295], ["C", 0.6667, 0.1667, 0.1295], ["C", 0.8333, 0.5, 0.1295], ["C", 0.0, 0.8333, 0.1295], ["C", 0.0, 0.3333, 0.1295], ["Si", 0.1667, 0.6667, 0.1727], ["Si", 0.3333, 0.0, 0.1727], ["Si", 0.1667, 0.1667, 0.1727], ["Si", 0.3333, 0.5, 0.1727], ["Si", 0.5, 0.8333, 0.1727], ["Si", 0.5, 0.3333, 0.1727], ["Si", 0.6667, 0.6667, 0.1727], ["Si", 0.8333, 0.0, 0.1727], ["Si", 0.6667, 0.1667, 0.1727], ["Si", 0.8333, 0.5, 0.1727], ["Si", 0.0, 0.8333, 0.1727], ["Si", 0.0, 0.3333, 0.1727], ["C", 1.0, 0.5, 0.1869], ["C", 0.1667, 0.8333, 0.1869], ["C", 0.0, 0.0, 0.1869], ["C", 0.1667, 0.3333, 0.1869], ["C", 0.3333, 0.6667, 0.1869], ["C", 0.3333, 0.1667, 0.1869], ["C", 0.5, 0.5, 0.1869], ["C", 0.6667, 0.8333, 0.1869], ["C", 0.5, 1.0, 0.1869], ["C", 0.6667, 0.3333, 0.1869], ["C", 0.8333, 0.6667, 0.1869], ["C", 0.8333, 0.1667, 0.1869], ["Si", 1.0, 0.5, 0.2302], ["Si", 0.1667, 0.8333, 0.2302], ["Si", 0.0, 0.0, 0.2302], ["Si", 0.1667, 0.3333, 0.2302], ["Si", 0.3333, 0.6667, 0.2302], ["Si", 0.3333, 0.1667, 0.2302], ["Si", 0.5, 0.5, 0.2302], ["Si", 0.6667, 0.8333, 0.2302], ["Si", 0.5, 1.0, 0.2302], ["Si", 0.6667, 0.3333, 0.2302], ["Si", 0.8333, 0.6667, 0.2302], ["Si", 0.8333, 0.1667, 0.2302], ["C", 0.1667, 0.6667, 0.2447], ["C", 0.3333, 0.0, 0.2447], ["C", 0.1667, 0.1667, 0.2447], ["C", 0.3333, 0.5, 0.2447], ["C", 0.5, 0.8333, 0.2447], ["C", 0.5, 0.3333, 0.2447], ["C", 0.6667, 0.6667, 0.2447], ["C", 0.8333, 0.0, 0.2447], ["C", 0.6667, 0.1667, 0.2447], ["C", 0.8333, 0.5, 0.2447], ["C", 0.0, 0.8333, 0.2447], ["C", 0.0, 0.3333, 0.2447], ["H", 0.1667, 0.6667, 0.2691], ["H", 0.3333, 0.0, 0.2691], ["H", 0.1667, 0.1667, 0.2691], ["H", 0.3333, 0.5, 0.2691], ["H", 0.5, 0.8333, 0.2691], ["H", 0.5, 0.3333, 0.2691], ["H", 0.6667, 0.6667, 0.2691], ["H", 0.8333, 0.0, 0.2691], ["H", 0.6667, 0.1667, 0.2691], ["H", 0.8333, 0.5, 0.2691], ["H", 0.0, 0.8333, 0.2691], ["H", 0.0, 0.3333, 0.2691], ["O", 0.7592, 0.1492, 0.8521], ["O", 0.0303, 0.527, 0.8521], ["O", 0.1446, 0.9825, 0.7148], ["O", 0.869, 0.0143, 0.9058], ["O", 0.5615, 0.5537, 0.7262], ["O", 0.5581, 0.2343, 0.7894], ["O", 0.6652, 0.336, 0.9629], ["O", 0.6588, 0.8357, 0.6632], ["O", 0.2389, 0.8013, 0.7216], ["Sc", 0.2984, 0.1406, 0.8792], ["O", 0.1351, 0.3066, 0.7722], ["Hf", 0.3792, 0.0544, 0.8078], ["O", 0.9592, 0.0801, 0.8003], ["O", 0.1715, 0.6715, 0.9076], ["O", 0.0711, 0.6825, 0.7819], ["Hf", 0.1291, 0.8685, 0.7562], ["Sc", 0.9507, 0.9157, 0.8711], ["O", 0.7615, 0.1589, 0.7207], ["Hf", 0.8493, 0.844, 0.9362], ["O", 0.3511, 0.6705, 0.8518], ["O", 0.1706, 0.3296, 0.9617], ["Hf", 0.8345, 0.3481, 0.8717], ["O", 0.3927, 0.2206, 0.8359], ["O", 0.478, 0.1546, 0.7194], ["Sc", 0.5339, 0.357, 0.7024], ["Hf", 0.1782, 0.6185, 0.6984], ["O", 0.344, 0.5107, 0.9087], ["Hf", 0.5184, 0.8381, 0.7624], ["O", 0.7488, 0.5397, 0.7791], ["Hf", 0.1907, 0.5202, 0.8776], ["Sc", 0.8307, 0.3366, 0.6929], ["O", 0.6657, 0.7678, 0.777], ["Hf", 0.4019, 0.5676, 0.8218], ["O", 0.9395, 0.8492, 0.7703], ["O", 0.6675, 0.3356, 0.6656], ["Hf", 0.9193, 0.1757, 0.7631], ["O", 0.1697, 0.825, 0.9609], ["Sc", 0.6224, 0.1755, 0.7524], ["Hf", 0.5495, 0.1964, 0.9307], ["O", 0.937, 0.7891, 0.8338], ["Sc", 0.4998, 0.6569, 0.6924], ["O", 0.5713, 0.853, 0.7185], ["O", 0.5032, 0.8505, 0.9076], ["Hf", 0.8289, 0.8655, 0.809], ["O", 0.4927, 0.5149, 0.9614], ["Sc", 0.3305, 0.4449, 0.7527], ["Hf", 0.5085, 0.6831, 0.9304], ["Hf", 0.7699, 0.9972, 0.6975], ["O", 0.9811, 0.8123, 0.9077], ["O", 0.1185, 0.0787, 0.8507], ["Hf", 0.9705, 0.8128, 0.6897], ["O", 0.8112, 0.8321, 0.7114], ["O", 0.9937, 0.995, 0.6641], ["O", 0.686, 0.1707, 0.9047], ["O", 0.4838, 0.9912, 0.6641], ["O", 0.503, 0.4975, 0.6654], ["O", 0.8561, 0.3161, 0.7748], ["Hf", 0.9772, 0.6251, 0.9297], ["O", 0.5953, 0.5962, 0.8289], ["O", 0.49, 0.0126, 0.9607], ["O", 0.2187, 0.0505, 0.7846], ["O", 0.9442, 0.6894, 0.7277], ["O", 0.2235, 0.3883, 0.8405], ["Sc", 0.3441, 0.9923, 0.6937], ["O", 0.6985, 0.0255, 0.7721], ["Hf", 0.1868, 0.2175, 0.8129], ["O", 0.8505, 0.6787, 0.9618], ["O", 0.2624, 0.8912, 0.8353], ["O", 0.3606, 0.0221, 0.9065], ["O", 0.011, 0.3424, 0.896], ["Hf", 0.9058, 0.5047, 0.758], ["O", 0.8332, 0.6622, 0.6623], ["O", 0.7279, 0.395, 0.7265], ["O", 0.4156, 0.9507, 0.7717], ["Hf", 0.1584, 0.1759, 0.6954], ["O", 0.3176, 0.1538, 0.6659], ["Hf", 0.3285, 0.85, 0.9301], ["O", 0.8493, 0.1745, 0.9617], ["O", 0.8264, 0.1599, 0.664], ["O", 0.9947, 0.0118, 0.9625], ["O", 0.0104, 0.466, 0.7227], ["O", 0.3571, 0.1914, 0.9621], ["Sc", 0.9973, 0.2076, 0.9303], ["O", 0.6719, 0.8254, 0.9629], ["O", 0.4688, 0.3019, 0.9056], ["O", 0.6826, 0.7284, 0.908], ["Hf", 0.6961, 0.9974, 0.8822], ["O", 0.3152, 0.5727, 0.7187], ["O", 0.1589, 0.315, 0.6644], ["Sc", 0.0777, 0.7121, 0.8294], ["O", 0.1775, 0.1896, 0.9084], ["O", 0.1515, 0.8221, 0.6645], ["Hf", 0.3354, 0.3362, 0.9335], ["O", 0.0057, 0.4994, 0.6646], ["O", 0.3326, 0.6632, 0.6638], ["Hf", 0.597, 0.4147, 0.8145], ["O", 0.3792, 0.6393, 0.7808], ["O", 0.3243, 0.3049, 0.72], ["O", 0.3574, 0.7004, 0.9611], ["O", 0.7239, 0.4033, 0.8437], ["O", 0.8328, 0.4776, 0.9052], ["O", 0.3897, 0.3894, 0.7935], ["Hf", 0.7511, 0.686, 0.7476], ["O", 0.9759, 0.1233, 0.7202], ["O", 0.7694, 0.902, 0.8503], ["O", 0.0018, 0.5109, 0.9627]]}, "structure_after_r2scan": {"lattice_angstrom": [[9.228, 5.328, 0.0], [-9.228, 5.328, 0.0], [0.0, 0.0, 43.744]], "sites_fractional": [["Si", 0.9992, 0.4977, 0.6265], ["Si", 0.1629, 0.8293, 0.6261], ["Si", 0.9966, 0.9969, 0.6259], ["Si", 0.1633, 0.3287, 0.6276], ["Si", 0.3324, 0.664, 0.626], ["Si", 0.3289, 0.1619, 0.6276], ["Si", 0.4978, 0.4954, 0.6277], ["Si", 0.6631, 0.8301, 0.6258], ["Si", 0.4965, 0.996, 0.6273], ["Si", 0.6642, 0.3302, 0.6278], ["Si", 0.8293, 0.6613, 0.6255], ["Si", 0.8302, 0.1632, 0.6262], ["C", 0.1654, 0.6643, 0.6123], ["C", 0.33, 0.997, 0.6126], ["C", 0.1642, 0.1633, 0.6126], ["C", 0.331, 0.4959, 0.613], ["C", 0.4976, 0.8308, 0.6119], ["C", 0.4969, 0.3289, 0.6134], ["C", 0.6631, 0.6628, 0.6123], ["C", 0.831, 0.9973, 0.6122], ["C", 0.6639, 0.1639, 0.6128], ["C", 0.8313, 0.4957, 0.6123], ["C", 0.9971, 0.8306, 0.612], ["C", 0.9981, 0.3305, 0.6127], ["Si", 0.1665, 0.6663, 0.569], ["Si", 0.3327, 0.9997, 0.5692], ["Si", 0.1664, 0.1661, 0.5692], ["Si", 0.3329, 0.499, 0.5694], ["Si", 0.4995, 0.8329, 0.5689], ["Si", 0.4993, 0.3324, 0.5696], ["Si", 0.6656, 0.6657, 0.569], ["Si", 0.8329, 0.9996, 0.5689], ["Si", 0.666, 0.1663, 0.5694], ["Si", 0.8328, 0.4987, 0.5691], ["Si", 0.9997, 0.8332, 0.5688], ["Si", 0.9997, 0.3329, 0.5692], ["C", 0.1667, 0.5, 0.5546], ["C", 0.3333, 0.8333, 0.5546], ["C", 0.1667, 1.0, 0.5546], ["C", 0.3333, 0.3333, 0.5546], ["C", 0.5, 0.6667, 0.5546], ["C", 0.5, 0.1667, 0.5546], ["C", 0.6667, 0.5, 0.5546], ["C", 0.8333, 0.8333, 0.5546], ["C", 0.6667, 1.0, 0.5546], ["C", 0.8333, 0.3333, 0.5546], ["C", 0.0, 0.6667, 0.5546], ["C", 0.0, 0.1667, 0.5546], ["Si", 0.1667, 0.5, 0.5113], ["Si", 0.3333, 0.8333, 0.5113], ["Si", 0.1667, 1.0, 0.5113], ["Si", 0.3333, 0.3333, 0.5113], ["Si", 0.5, 0.6667, 0.5113], ["Si", 0.5, 0.1667, 0.5113], ["Si", 0.6667, 0.5, 0.5113], ["Si", 0.8333, 0.8333, 0.5113], ["Si", 0.6667, 1.0, 0.5113], ["Si", 0.8333, 0.3333, 0.5113], ["Si", 0.0, 0.6667, 0.5113], ["Si", 0.0, 0.1667, 0.5113], ["C", 0.1667, 0.6667, 0.4969], ["C", 0.3333, 0.0, 0.4969], ["C", 0.1667, 0.1667, 0.4969], ["C", 0.3333, 0.5, 0.4969], ["C", 0.5, 0.8333, 0.4969], ["C", 0.5, 0.3333, 0.4969], ["C", 0.6667, 0.6667, 0.4969], ["C", 0.8333, 0.0, 0.4969], ["C", 0.6667, 0.1667, 0.4969], ["C", 0.8333, 0.5, 0.4969], ["C", 0.0, 0.8333, 0.4969], ["C", 0.0, 0.3333, 0.4969], ["Si", 0.1667, 0.6667, 0.4538], ["Si", 0.3333, 0.0, 0.4538], ["Si", 0.1667, 0.1667, 0.4538], ["Si", 0.3333, 0.5, 0.4538], ["Si", 0.5, 0.8333, 0.4538], ["Si", 0.5, 0.3333, 0.4538], ["Si", 0.6667, 0.6667, 0.4538], ["Si", 0.8333, 0.0, 0.4538], ["Si", 0.6667, 0.1667, 0.4538], ["Si", 0.8333, 0.5, 0.4538], ["Si", 0.0, 0.8333, 0.4538], ["Si", 0.0, 0.3333, 0.4538], ["C", 1.0, 0.5, 0.4395], ["C", 0.1667, 0.8333, 0.4395], ["C", 0.0, 0.0, 0.4395], ["C", 0.1667, 0.3333, 0.4395], ["C", 0.3333, 0.6667, 0.4395], ["C", 0.3333, 0.1667, 0.4395], ["C", 0.5, 0.5, 0.4395], ["C", 0.6667, 0.8333, 0.4395], ["C", 0.5, 1.0, 0.4395], ["C", 0.6667, 0.3333, 0.4395], ["C", 0.8333, 0.6667, 0.4395], ["C", 0.8333, 0.1667, 0.4395], ["Si", 1.0, 0.5, 0.3962], ["Si", 0.1667, 0.8333, 0.3962], ["Si", 0.0, 0.0, 0.3962], ["Si", 0.1667, 0.3333, 0.3962], ["Si", 0.3333, 0.6667, 0.3962], ["Si", 0.3333, 0.1667, 0.3962], ["Si", 0.5, 0.5, 0.3962], ["Si", 0.6667, 0.8333, 0.3962], ["Si", 0.5, 1.0, 0.3962], ["Si", 0.6667, 0.3333, 0.3962], ["Si", 0.8333, 0.6667, 0.3962], ["Si", 0.8333, 0.1667, 0.3962], ["C", 0.1667, 0.6667, 0.3818], ["C", 0.3333, 0.0, 0.3818], ["C", 0.1667, 0.1667, 0.3818], ["C", 0.3333, 0.5, 0.3818], ["C", 0.5, 0.8333, 0.3818], ["C", 0.5, 0.3333, 0.3818], ["C", 0.6667, 0.6667, 0.3818], ["C", 0.8333, 0.0, 0.3818], ["C", 0.6667, 0.1667, 0.3818], ["C", 0.8333, 0.5, 0.3818], ["C", 0.0, 0.8333, 0.3818], ["C", 0.0, 0.3333, 0.3818], ["H", 0.1667, 0.6667, 0.3574], ["H", 0.3333, 0.0, 0.3574], ["H", 0.1667, 0.1667, 0.3574], ["H", 0.3333, 0.5, 0.3574], ["H", 0.5, 0.8333, 0.3574], ["H", 0.5, 0.3333, 0.3574], ["H", 0.6667, 0.6667, 0.3574], ["H", 0.8333, 0.0, 0.3574], ["H", 0.6667, 0.1667, 0.3574], ["H", 0.8333, 0.5, 0.3574], ["H", 0.0, 0.8333, 0.3574], ["H", 0.0, 0.3333, 0.3574], ["Si", 0.002, 0.5017, 0.9998], ["Si", 0.1679, 0.8339, 0.999], ["Si", 0.0018, 0.005, 0.0001], ["Si", 0.1672, 0.3352, 0.9998], ["Si", 0.3368, 0.6734, 0.9992], ["Si", 0.338, 0.1714, 0.9999], ["Si", 0.5013, 0.5039, 0.9999], ["Si", 0.6696, 0.836, 0.001], ["Si", 0.5017, 0.0051, 0.9992], ["Si", 0.6689, 0.3366, 0.0002], ["Si", 0.837, 0.6677, 0.0004], ["Si", 0.8363, 0.1695, 0.9988], ["C", 0.1692, 0.6692, 0.0139], ["C", 0.3339, 0.002, 0.0135], ["C", 0.1698, 0.1696, 0.014], ["C", 0.3343, 0.5042, 0.0135], ["C", 0.5031, 0.8384, 0.0138], ["C", 0.5025, 0.3381, 0.0145], ["C", 0.6693, 0.668, 0.0141], ["C", 0.8347, 0.0025, 0.0146], ["C", 0.6686, 0.1688, 0.0137], ["C", 0.8355, 0.502, 0.0144], ["C", 0.0027, 0.8365, 0.0136], ["C", 0.002, 0.3356, 0.014], ["Si", 0.1673, 0.6669, 0.0572], ["Si", 0.3331, 0.0001, 0.0571], ["Si", 0.1671, 0.167, 0.0573], ["Si", 0.333, 0.5007, 0.0571], ["Si", 0.5005, 0.8346, 0.0573], ["Si", 0.5004, 0.3343, 0.0575], ["Si", 0.6671, 0.6663, 0.0575], ["Si", 0.8334, 0.0005, 0.0575], ["Si", 0.667, 0.1666, 0.0571], ["Si", 0.8335, 0.5002, 0.0575], ["Si", 0.0007, 0.8339, 0.0572], ["Si", 0.0003, 0.3336, 0.0572], ["C", 0.1667, 0.5, 0.0718], ["C", 0.3333, 0.8333, 0.0718], ["C", 0.1667, 1.0, 0.0718], ["C", 0.3333, 0.3333, 0.0718], ["C", 0.5, 0.6667, 0.0718], ["C", 0.5, 0.1667, 0.0718], ["C", 0.6667, 0.5, 0.0718], ["C", 0.8333, 0.8333, 0.0718], ["C", 0.6667, 1.0, 0.0718], ["C", 0.8333, 0.3333, 0.0718], ["C", 0.0, 0.6667, 0.0718], ["C", 0.0, 0.1667, 0.0718], ["Si", 0.1667, 0.5, 0.1151], ["Si", 0.3333, 0.8333, 0.1151], ["Si", 0.1667, 1.0, 0.1151], ["Si", 0.3333, 0.3333, 0.1151], ["Si", 0.5, 0.6667, 0.1151], ["Si", 0.5, 0.1667, 0.1151], ["Si", 0.6667, 0.5, 0.1151], ["Si", 0.8333, 0.8333, 0.1151], ["Si", 0.6667, 1.0, 0.1151], ["Si", 0.8333, 0.3333, 0.1151], ["Si", 0.0, 0.6667, 0.1151], ["Si", 0.0, 0.1667, 0.1151], ["C", 0.1667, 0.6667, 0.1295], ["C", 0.3333, 0.0, 0.1295], ["C", 0.1667, 0.1667, 0.1295], ["C", 0.3333, 0.5, 0.1295], ["C", 0.5, 0.8333, 0.1295], ["C", 0.5, 0.3333, 0.1295], ["C", 0.6667, 0.6667, 0.1295], ["C", 0.8333, 0.0, 0.1295], ["C", 0.6667, 0.1667, 0.1295], ["C", 0.8333, 0.5, 0.1295], ["C", 0.0, 0.8333, 0.1295], ["C", 0.0, 0.3333, 0.1295], ["Si", 0.1667, 0.6667, 0.1727], ["Si", 0.3333, 0.0, 0.1727], ["Si", 0.1667, 0.1667, 0.1727], ["Si", 0.3333, 0.5, 0.1727], ["Si", 0.5, 0.8333, 0.1727], ["Si", 0.5, 0.3333, 0.1727], ["Si", 0.6667, 0.6667, 0.1727], ["Si", 0.8333, 0.0, 0.1727], ["Si", 0.6667, 0.1667, 0.1727], ["Si", 0.8333, 0.5, 0.1727], ["Si", 0.0, 0.8333, 0.1727], ["Si", 0.0, 0.3333, 0.1727], ["C", 1.0, 0.5, 0.1869], ["C", 0.1667, 0.8333, 0.1869], ["C", 0.0, 0.0, 0.1869], ["C", 0.1667, 0.3333, 0.1869], ["C", 0.3333, 0.6667, 0.1869], ["C", 0.3333, 0.1667, 0.1869], ["C", 0.5, 0.5, 0.1869], ["C", 0.6667, 0.8333, 0.1869], ["C", 0.5, 1.0, 0.1869], ["C", 0.6667, 0.3333, 0.1869], ["C", 0.8333, 0.6667, 0.1869], ["C", 0.8333, 0.1667, 0.1869], ["Si", 1.0, 0.5, 0.2302], ["Si", 0.1667, 0.8333, 0.2302], ["Si", 0.0, 0.0, 0.2302], ["Si", 0.1667, 0.3333, 0.2302], ["Si", 0.3333, 0.6667, 0.2302], ["Si", 0.3333, 0.1667, 0.2302], ["Si", 0.5, 0.5, 0.2302], ["Si", 0.6667, 0.8333, 0.2302], ["Si", 0.5, 1.0, 0.2302], ["Si", 0.6667, 0.3333, 0.2302], ["Si", 0.8333, 0.6667, 0.2302], ["Si", 0.8333, 0.1667, 0.2302], ["C", 0.1667, 0.6667, 0.2447], ["C", 0.3333, 0.0, 0.2447], ["C", 0.1667, 0.1667, 0.2447], ["C", 0.3333, 0.5, 0.2447], ["C", 0.5, 0.8333, 0.2447], ["C", 0.5, 0.3333, 0.2447], ["C", 0.6667, 0.6667, 0.2447], ["C", 0.8333, 0.0, 0.2447], ["C", 0.6667, 0.1667, 0.2447], ["C", 0.8333, 0.5, 0.2447], ["C", 0.0, 0.8333, 0.2447], ["C", 0.0, 0.3333, 0.2447], ["H", 0.1667, 0.6667, 0.2691], ["H", 0.3333, 0.0, 0.2691], ["H", 0.1667, 0.1667, 0.2691], ["H", 0.3333, 0.5, 0.2691], ["H", 0.5, 0.8333, 0.2691], ["H", 0.5, 0.3333, 0.2691], ["H", 0.6667, 0.6667, 0.2691], ["H", 0.8333, 0.0, 0.2691], ["H", 0.6667, 0.1667, 0.2691], ["H", 0.8333, 0.5, 0.2691], ["H", 0.0, 0.8333, 0.2691], ["H", 0.0, 0.3333, 0.2691], ["O", 0.7557, 0.1428, 0.8525], ["O", 0.0314, 0.5204, 0.8522], ["O", 0.1469, 0.9813, 0.7155], ["O", 0.8677, 0.0096, 0.9063], ["O", 0.5649, 0.5523, 0.7257], ["O", 0.5542, 0.2261, 0.7892], ["O", 0.6639, 0.3329, 0.9632], ["O", 0.659, 0.8323, 0.6634], ["O", 0.238, 0.7965, 0.7204], ["Sc", 0.3019, 0.1398, 0.8796], ["O", 0.1264, 0.2997, 0.773], ["Hf", 0.3755, 0.0503, 0.8086], ["O", 0.9453, 0.0649, 0.8004], ["O", 0.17, 0.667, 0.9078], ["O", 0.0713, 0.6755, 0.7824], ["Hf", 0.1373, 0.8659, 0.7571], ["Sc", 0.9521, 0.9132, 0.8718], ["O", 0.7638, 0.1562, 0.7208], ["Hf", 0.8472, 0.8395, 0.9367], ["O", 0.3553, 0.6647, 0.8521], ["O", 0.1695, 0.3263, 0.962], ["Hf", 0.8352, 0.3429, 0.8717], ["O", 0.3983, 0.2187, 0.8367], ["O", 0.4768, 0.1543, 0.719], ["Sc", 0.5334, 0.3569, 0.7015], ["Hf", 0.1785, 0.6136, 0.6979], ["O", 0.3425, 0.5061, 0.9092], ["Hf", 0.5071, 0.836, 0.7614], ["O", 0.7465, 0.534, 0.7782], ["Hf", 0.1914, 0.5123, 0.8776], ["Sc", 0.8327, 0.3349, 0.6924], ["O", 0.6697, 0.7791, 0.7748], ["Hf", 0.4036, 0.562, 0.8216], ["O", 0.9409, 0.8371, 0.7727], ["O", 0.6679, 0.3341, 0.6656], ["Hf", 0.9108, 0.1655, 0.764], ["O", 0.1689, 0.8223, 0.9611], ["Sc", 0.6272, 0.1853, 0.7509], ["Hf", 0.551, 0.1933, 0.9311], ["O", 0.9374, 0.78, 0.836], ["Sc", 0.5002, 0.6543, 0.6924], ["O", 0.5706, 0.852, 0.7182], ["O", 0.5023, 0.8472, 0.9085], ["Hf", 0.8178, 0.8408, 0.8105], ["O", 0.4909, 0.5111, 0.9618], ["Sc", 0.3241, 0.439, 0.7534], ["Hf", 0.5066, 0.6793, 0.931], ["Hf", 0.7702, 0.9949, 0.697], ["O", 0.9792, 0.8075, 0.9083], ["O", 0.1192, 0.0762, 0.8508], ["Hf", 0.9738, 0.8114, 0.6901], ["O", 0.8142, 0.8326, 0.7116], ["O", 0.9934, 0.9937, 0.6646], ["O", 0.6866, 0.1653, 0.9051], ["O", 0.4862, 0.9909, 0.6641], ["O", 0.5013, 0.4949, 0.6654], ["O", 0.857, 0.3147, 0.7746], ["Hf", 0.9757, 0.6205, 0.9297], ["O", 0.6069, 0.6041, 0.8253], ["O", 0.4896, 0.0102, 0.961], ["O", 0.2138, 0.0495, 0.7865], ["O", 0.9456, 0.6882, 0.728], ["O", 0.2239, 0.3832, 0.8411], ["Sc", 0.3436, 0.9907, 0.6929], ["O", 0.6736, 0.027, 0.7719], ["Hf", 0.1759, 0.207, 0.8127], ["O", 0.8493, 0.6754, 0.962], ["O", 0.2608, 0.8882, 0.8367], ["O", 0.3609, 0.0198, 0.9069], ["O", 0.0113, 0.3359, 0.8959], ["Hf", 0.9087, 0.5043, 0.7578], ["O", 0.8346, 0.6627, 0.6626], ["O", 0.7288, 0.3912, 0.7261], ["O", 0.3759, 0.9251, 0.772], ["Hf", 0.1568, 0.1727, 0.6958], ["O", 0.3179, 0.1535, 0.6661], ["Hf", 0.3262, 0.8464, 0.9304], ["O", 0.8477, 0.1713, 0.962], ["O", 0.8268, 0.1587, 0.6641], ["O", 0.9925, 0.0084, 0.9626], ["O", 0.0108, 0.4631, 0.7225], ["O", 0.3561, 0.1886, 0.9624], ["Sc", 0.9957, 0.2022, 0.9311], ["O", 0.6711, 0.8218, 0.9633], ["O", 0.4693, 0.2995, 0.9062], ["O", 0.68, 0.7238, 0.9085], ["Hf", 0.6941, 0.9911, 0.8828], ["O", 0.3168, 0.5722, 0.7194], ["O", 0.1577, 0.3136, 0.6649], ["Sc", 0.0782, 0.7063, 0.83], ["O", 0.177, 0.1846, 0.909], ["O", 0.153, 0.8243, 0.6642], ["Hf", 0.3347, 0.3317, 0.934], ["O", 0.0055, 0.4981, 0.6644], ["O", 0.3337, 0.6614, 0.6639], ["Hf", 0.598, 0.4079, 0.8137], ["O", 0.381, 0.6354, 0.7812], ["O", 0.3223, 0.3031, 0.7204], ["O", 0.3559, 0.6978, 0.9614], ["O", 0.7264, 0.4003, 0.8428], ["O", 0.8315, 0.4699, 0.9055], ["O", 0.3849, 0.3824, 0.794], ["Hf", 0.7534, 0.6886, 0.7474], ["O", 0.9752, 0.1191, 0.7211], ["O", 0.7708, 0.8972, 0.8511], ["O", 0.9997, 0.5081, 0.9628]]}, "definitions": "The barrier for holes is the channel's valence edge less the insulator's, and that for electrons is the insulator's conduction edge less the channel's. By our own rule, the glass's valence edge passes over one filled level for every 20 anions, which in oxides usually puts it 0.2 to 0.7 eV under the highest, and with nitrogen can put it further. Its conduction edge passes over up to as many empty levels that are spread over fewer than ten atoms.", "run_times": ["r²SCAN and HSE06 on the channel's crystal (8 atoms): 8 s on 16 vCPUs (Intel Xeon).", "melt, quench and vibrations of the glass with PET-MAD, 6 runs (97 atoms): 1,925 to 2,149 s each on 4 vCPUs (AMD EPYC).", "r²SCAN relaxation of the glass in the DFT code, 6 runs (97 atoms): 108 to 354 s each on 16 vCPUs (AMD EPYC, Intel Xeon).", "levels of the glass in the DFT code, once with HSE06 and twice with dielectric-dependent PBE0, 6 runs (97 atoms): 325 to 1,279 s each on 16 vCPUs (AMD EPYC, Intel Xeon).", "melt and quench of the insulator on the channel with PET-MAD, 10 runs (274 atoms): 1,068 to 1,601 s each on 16 vCPUs (AMD EPYC).", "r²SCAN relaxation of the stack in the DFT code, 10 runs (370 atoms): 255 to 606 s each on 16 vCPUs (Intel Xeon)."]}